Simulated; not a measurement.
{"formula": "CsGdZnO3", "space_group": "Cmcm", "property": "electric field gradients and quadrupole couplings", "method": {"name": "r²SCAN", "program": "dft", "known_error": "In our tests on 74 crystals, none a known magnet or with a U, 83 quadrupole couplings lay typically 10% from the measured ones, but small ones can be far off, and in four salts with nearly degenerate d orbitals Fe's Mössbauer splittings were mostly 1.6 to 3 times too large."}, "notes": ["The gradients are for atoms at rest. Vzz is the tensor's principal value of largest size. A coupling is the size of eQVzz/h, for the isotope's tabulated quadrupole moment Q (Stone, IAEA, INDC(NDS)-0833, 2021). A site's number counts its element's sites in the structure's order.", "Spin–orbit coupling is left out, which can move the gradients at and beside Gd. In our tests it moved some heavy elements' by next to nothing, and Bi's in Bi₂Se₃ by over half.", "The gradient at Gd is less sure than the known error says: in our tests on three metals, Gd's was 0.4 to 1.6 times the measured one.", "The gradients are those of the magnetic state, whose order, uneven filling of the orbitals or slight distortion can give a site a gradient or an asymmetry that the structure's symmetry forbids. Where it makes a site's atoms differ, the largest is given. An NQR line leaves out the hyperfine field of that order, which would split it.", "The remaining notes are on the crystal's structure and ground state.", "The gap in r²SCAN is typically 20 to 30% too narrow, by our tests.", "r²SCAN can choose the wrong magnetic order, or give one to a crystal that really has none."], "values": {"sites": {"Cs": {"Vzz_1e21_V_per_m2": 9.11, "asymmetry": 0.26, "isotope": "133Cs", "quadrupole_coupling_size_MHz": 0.755, "highest_NQR_line_MHz": 0.161}, "Gd": {"Vzz_1e21_V_per_m2": 20.0, "asymmetry": 0.5, "isotope": "155Gd", "quadrupole_coupling_size_MHz": 615, "highest_NQR_line_MHz": 320}, "Zn": {"Vzz_1e21_V_per_m2": -9.8, "asymmetry": 0.45, "Vzz_axis": "along c", "isotope": "67Zn", "quadrupole_coupling_size_MHz": 28.9, "highest_NQR_line_MHz": 8.36}, "O1": {"Vzz_1e21_V_per_m2": 5.2, "asymmetry": 0.64, "isotope": "17O", "quadrupole_coupling_size_MHz": 3.22, "highest_NQR_line_MHz": 0.905}, "O2": {"Vzz_1e21_V_per_m2": 6.21, "asymmetry": 0.02, "isotope": "17O", "quadrupole_coupling_size_MHz": 3.84, "highest_NQR_line_MHz": 1.15}}}, "structure": {"cell": {"a": 3.607, "b": 13.329, "c": 9.272}, "sites": [["Cs", "4c", 0, 0.2726, 0.25], ["Gd", "4a", 0, 0, 0], ["Zn", "4c", 0, 0.5498, 0.25], ["O", "4c", 0, 0.9687, 0.25], ["O", "8f", 0, 0.3967, 0.5597]], "relaxed_in": "r²SCAN", "starting_structure": "a calculated one, made by putting other elements into a structure from the Materials Project or the Crystallography Open Database and relaxing it with the learned potential PET-OMat"}, "ground_state": {"method": "r²SCAN", "program": "dft", "energy_above_hull_meV_per_atom": 22, "magnetic_order": "antiferromagnetic"}, "run_times": {"this_property": ["r²SCAN single point with electric field gradients (24 atoms, 96 k-points, spin-polarised): 71 s on 16 vCPUs (Intel Xeon)."]}}